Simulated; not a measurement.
{"material": "amorphous Be₀.₈Hf₀.₂O₁.₂ on InGaAs₂", "family": "amorphous insulators on silicon, germanium and other cubic channels", "design": {"channel": "InGaAs2", "host": "Be", "guest": "Hf", "share": 0.2, "nitrogen": 0}, "what": "one periodic stack of amorphous Be₀.₈Hf₀.₂O₁.₂ and InGaAs₂(001), with two interfaces", "formula": "Be68Ga24Hf17In24As40O114", "method": "A stack is periodic, with two abrupt interfaces on InGaAs₂(001), and has no native oxide, interlayer, hydrogen or fixed charge. Both of the channel's faces end in Ga and In. The insulator has just enough extra anions to take the electrons of the faces' cut bonds. The channel is an unstrained, ordered cell of eight atoms, and not a random alloy. The insulator was melted and quenched between the faces by the learned potential PET-MAD, with every mass set to 25 u, under restraints that keep the channel whole, its back bonds free of anions, the anions apart and the film unpolarised. Then r²SCAN relaxed it for up to about eight steps at one k-point, with the channel's inner planes held, and lined up the two sides by the potentials at their atoms. The insulator's edges are medians over 6 cells of the glass alone, which PET-MAD quenched and r²SCAN relaxed. They are from PBE0 with 1/ε∞ of exact exchange, in one snapshot of PET-MAD's zero-point and 300 K vibrations. The channel's edges are HSE06's at r²SCAN's lattice, with the valence edge raised as spin–orbit coupling raises r²SCAN's. The code is our DFT code, but for the channel's lattice and spin–orbit shift and the glass's ε∞, which are VASP's.", "check_against_measurements": {"summary": "This method failed its check, against internal photoemission from one group on 12 channels and photoemission from seven groups on silicon. Between channels, a change in the insulator's conduction edge over the channel's valence edge was 0.68 eV off (root mean square), where 0.5 was allowed and predicting no change gives 0.70. A change of insulator was 0.69 eV off for electrons, against 0.64, and 0.87 for holes, against 0.92. Without silica, both were about twice as far off as predicting no change. Against internal photoemission, the conduction edges of insulators other than silica lay 0.5 eV too low on silicon, on average, and 0.5 eV too high on germanium. Barriers for holes were 0.7 eV too high on average, and Al₂O₃'s and HfO₂'s on silicon 0.9 to 2.3 eV too high. Nine of the alloy channels weren't compared, SiGe among them. The channel's gap, which the barrier for electrons subtracts, is unchecked, as are the density, the permittivity and the bonds.", "properties": {}}, "caveats": ["The potential feels no long-range field, and it sets where the ions near the interface end up, and so the interface's dipole. Melting eight pairs again in r²SCAN moved their mean barriers by up to 0.7 eV, and the standard errors leave that out.", "A stack has a gap if r²SCAN gives it over 0.3 eV at its one k-point. The others are averaged in, and the mean is unsound if they are the majority.", "By our own rule, a cell is partly crystallised if its cations' strongest Bragg peak is over half a perfect crystal's. Glassy ones have 0.15 to 0.4 of it, and some lie between.", "The hybrid's gaps of these glasses can miss those of real films by about 2 eV either way. Silica's is 9.9 eV against a measured 8.9 (Afanas'ev and Stesmans, 2000)."], "this_stack": {"electron_barrier_ev": 4.254, "hole_barrier_ev": 2.64, "r2scan_gap_at_one_k_point_ev": 1.493}, "mean_of_all_stacks": {"electron_barrier_ev": 3.637, "hole_barrier_ev": 3.256, "percent_with_a_gap": 100.0}, "partly_crystallised": false, "strongest_bragg_peak_of_the_cations": 0.125, "mean_atom_of_the_channel_faces": {"bonds_to_insulator_anions": 2.0, "bonds_to_insulator_cations": 0.375, "bonds_along_the_face": 0.0, "share_with_under_four_bonds": 0.062}, "largest_force_left_ev_angstrom": 0.131, "quench_ps": 14.7, "structure_from_learned_potential": {"lattice_angstrom": [[11.782, 0.0, 0.0], [0.0, 11.782, 0.0], [0.0, 0.0, 31.953]], "sites_fractional": [["Ga", 0.9681, 0.9952, 0.4579], ["In", 0.2712, 0.2671, 0.4567], ["Ga", 0.005, 0.5011, 0.4554], ["In", 0.2152, 0.7235, 0.4694], ["Ga", 0.533, 0.9861, 0.4618], ["In", 0.7169, 0.2379, 0.4656], ["Ga", 0.4658, 0.5066, 0.4646], ["In", 0.77, 0.7688, 0.4636], ["As", 0.112, 0.3662, 0.4133], ["As", 0.3989, 0.1239, 0.4156], ["As", 0.1113, 0.8764, 0.4202], ["As", 0.3711, 0.6374, 0.416], ["As", 0.6011, 0.3838, 0.4205], ["As", 0.8717, 0.1379, 0.4157], ["As", 0.6244, 0.8638, 0.4107], ["As", 0.8865, 0.6303, 0.4146], ["Ga", 0.9958, 0.2465, 0.3676], ["In", 0.253, 0.0031, 0.3716], ["Ga", 0.0024, 0.7522, 0.369], ["In", 0.2479, 0.5001, 0.369], ["Ga", 0.4996, 0.2519, 0.369], ["In", 0.7503, 0.0022, 0.3679], ["Ga", 0.4967, 0.7485, 0.368], ["In", 0.7466, 0.4997, 0.3713], ["As", 0.1151, 0.125, 0.3226], ["As", 0.385, 0.375, 0.3226], ["As", 0.1151, 0.625, 0.3226], ["As", 0.385, 0.875, 0.3226], ["As", 0.6151, 0.125, 0.3226], ["As", 0.885, 0.375, 0.3226], ["As", 0.6151, 0.625, 0.3226], ["As", 0.885, 0.875, 0.3226], ["Ga", 0.0, 0.0, 0.2765], ["In", 0.25, 0.25, 0.2765], ["Ga", 0.0, 0.5, 0.2765], ["In", 0.25, 0.75, 0.2765], ["Ga", 0.5, 0.0, 0.2765], ["In", 0.75, 0.25, 0.2765], ["Ga", 0.5, 0.5, 0.2765], ["In", 0.75, 0.75, 0.2765], ["As", 0.1151, 0.375, 0.2304], ["As", 0.385, 0.125, 0.2304], ["As", 0.1151, 0.875, 0.2304], ["As", 0.385, 0.625, 0.2304], ["As", 0.6151, 0.375, 0.2304], ["As", 0.885, 0.125, 0.2304], ["As", 0.6151, 0.875, 0.2304], ["As", 0.885, 0.625, 0.2304], ["Ga", 0.0, 0.25, 0.1844], ["In", 0.25, 0.0, 0.1844], ["Ga", 0.0, 0.75, 0.1844], ["In", 0.25, 0.5, 0.1844], ["Ga", 0.5, 0.25, 0.1844], ["In", 0.75, 0.0, 0.1844], ["Ga", 0.5, 0.75, 0.1844], ["In", 0.75, 0.5, 0.1844], ["As", 0.1151, 0.125, 0.1383], ["As", 0.385, 0.375, 0.1383], ["As", 0.1151, 0.625, 0.1383], ["As", 0.385, 0.875, 0.1383], ["As", 0.6151, 0.125, 0.1383], ["As", 0.885, 0.375, 0.1383], ["As", 0.6151, 0.625, 0.1383], ["As", 0.885, 0.875, 0.1383], ["Ga", 0.9997, 0.0002, 0.0968], ["In", 0.261, 0.2424, 0.0913], ["Ga", 0.998, 0.5041, 0.0955], ["In", 0.257, 0.7459, 0.093], ["Ga", 0.5053, 0.995, 0.0898], ["In", 0.7472, 0.2507, 0.0911], ["Ga", 0.5057, 0.4955, 0.0922], ["In", 0.7513, 0.7524, 0.0905], ["As", 0.1279, 0.3943, 0.0552], ["As", 0.3934, 0.1146, 0.0418], ["As", 0.1155, 0.8777, 0.0534], ["As", 0.3944, 0.6234, 0.0462], ["As", 0.6195, 0.3756, 0.0417], ["As", 0.8938, 0.1228, 0.0496], ["As", 0.6389, 0.8895, 0.0372], ["As", 0.8933, 0.6248, 0.0453], ["Ga", 0.0241, 0.2565, 0.016], ["In", 0.2114, 0.0246, 0.0056], ["Ga", 0.0001, 0.7669, 0.005], ["In", 0.2598, 0.4947, 0.0006], ["Ga", 0.4797, 0.2705, 0.9971], ["In", 0.8177, 0.9962, 0.9885], ["Ga", 0.5516, 0.7163, 0.0107], ["In", 0.7587, 0.5089, 0.9975], ["Hf", 0.4541, 0.2684, 0.5965], ["Hf", 0.2602, 0.8313, 0.5733], ["O", 0.1463, 0.1886, 0.9861], ["Be", 0.9611, 0.9874, 0.8052], ["Be", 0.5492, 0.1151, 0.5249], ["Be", 0.5828, 0.6568, 0.8582], ["Be", 0.2439, 0.2821, 0.9632], ["O", 0.8125, 0.625, 0.6973], ["O", 0.9458, 0.0433, 0.8494], ["Be", 0.3182, 0.0702, 0.526], ["Hf", 0.624, 0.8996, 0.7001], ["O", 0.1174, 0.5782, 0.4873], ["O", 0.9315, 0.4775, 0.5065], ["O", 0.3975, 0.1726, 0.7487], ["Be", 0.6795, 0.3834, 0.6337], ["Be", 0.3026, 0.6437, 0.7373], ["O", 0.543, 0.9011, 0.6378], ["O", 0.8096, 0.4028, 0.6249], ["O", 0.9749, 0.4333, 0.9016], ["Be", 0.8777, 0.3757, 0.5296], ["Hf", 0.4684, 0.5346, 0.8053], ["Hf", 0.1331, 0.1287, 0.9176], ["Be", 0.7, 0.5558, 0.6944], ["O", 0.7181, 0.0105, 0.6237], ["Be", 0.0566, 0.8089, 0.6424], ["Hf", 0.2246, 0.4816, 0.8941], ["O", 0.1752, 0.7242, 0.8055], ["O", 0.8909, 0.6636, 0.8649], ["Be", 0.9608, 0.4384, 0.7943], ["Be", 0.2176, 0.2356, 0.684], ["O", 0.6284, 0.0962, 0.4846], ["O", 0.4377, 0.0327, 0.5112], ["O", 0.3173, 0.0072, 0.8001], ["O", 0.2794, 0.9867, 0.6115], ["O", 0.7863, 0.8564, 0.7169], ["Be", 0.9583, 0.3181, 0.7241], ["O", 0.9986, 0.2277, 0.9059], ["Be", 0.1565, 0.844, 0.7875], ["Be", 0.864, 0.1095, 0.7368], ["Be", 0.0272, 0.3615, 0.9375], ["O", 0.7801, 0.3145, 0.9171], ["O", 0.3381, 0.7873, 0.6315], ["Be", 0.2499, 0.6154, 0.7985], ["O", 0.6624, 0.2867, 0.6726], ["O", 0.2657, 0.6916, 0.5334], ["Be", 0.7994, 0.0913, 0.6493], ["Be", 0.0613, 0.9599, 0.8588], ["Be", 0.9932, 0.7833, 0.5673], ["O", 0.1362, 0.6347, 0.8862], ["Be", 0.4452, 0.0099, 0.8183], ["Be", 0.8175, 0.6589, 0.5496], ["O", 0.9452, 0.6829, 0.5411], ["O", 0.3244, 0.1715, 0.5662], ["O", 0.9593, 0.3384, 0.6772], ["Hf", 0.5686, 0.7195, 0.5392], ["O", 0.9541, 0.3364, 0.8247], ["Be", 0.881, 0.257, 0.7988], ["O", 0.7052, 0.9999, 0.8588], ["Be", 0.8736, 0.2397, 0.9401], ["Be", 0.671, 0.1743, 0.7033], ["Be", 0.5559, 0.0245, 0.6151], ["O", 0.2688, 0.7208, 0.7034], ["O", 0.0625, 0.9035, 0.8139], ["O", 0.2666, 0.1804, 0.6451], ["O", 0.5509, 0.8194, 0.7427], ["Hf", 0.0319, 0.7271, 0.8462], ["O", 0.8668, 0.9014, 0.4864], ["O", 0.479, 0.573, 0.8669], ["Be", 0.0177, 0.5756, 0.5281], ["O", 0.3745, 0.6534, 0.7774], ["O", 0.4225, 0.4122, 0.7527], ["Hf", 0.8948, 0.6289, 0.7569], ["O", 0.6188, 0.4323, 0.8086], ["O", 0.6031, 0.2429, 0.8759], ["O", 0.9006, 0.7788, 0.7825], ["O", 0.1593, 0.3803, 0.9451], ["Be", 0.6457, 0.3112, 0.5511], ["O", 0.0087, 0.059, 0.5098], ["Be", 0.09, 0.5244, 0.7485], ["O", 0.35, 0.4261, 0.5838], ["Be", 0.361, 0.0795, 0.6492], ["Be", 0.8619, 0.8802, 0.7544], ["O", 0.1638, 0.1754, 0.7241], ["O", 0.4388, 0.8386, 0.5662], ["O", 0.1219, 0.1316, 0.5726], ["O", 0.4878, 0.5852, 0.5135], ["Hf", 0.6095, 0.26, 0.813], ["O", 0.2213, 0.1473, 0.5018], ["O", 0.6442, 0.5041, 0.7338], ["O", 0.0209, 0.602, 0.7168], ["Hf", 0.4314, 0.2291, 0.889], ["Be", 0.0982, 0.6077, 0.6077], ["O", 0.711, 0.7815, 0.6524], ["O", 0.4006, 0.075, 0.8646], ["O", 0.6278, 0.6235, 0.9767], ["O", 0.6064, 0.2515, 0.7463], ["O", 0.5209, 0.8954, 0.8206], ["O", 0.5331, 0.2405, 0.9453], ["Hf", 0.2734, 0.0492, 0.7402], ["O", 0.7955, 0.5395, 0.9326], ["Be", 0.6768, 0.8766, 0.6196], ["Be", 0.6396, 0.3188, 0.9174], ["O", 0.5455, 0.676, 0.6076], ["O", 0.9795, 0.5468, 0.6355], ["O", 0.9578, 0.9042, 0.5682], ["Be", 0.9557, 0.6309, 0.6746], ["O", 0.169, 0.0434, 0.8663], ["O", 0.3397, 0.9924, 0.6871], ["O", 0.3769, 0.3989, 0.9], ["Be", 0.3772, 0.2814, 0.7783], ["O", 0.7817, 0.6145, 0.5942], ["O", 0.3386, 0.3371, 0.9922], ["O", 0.5873, 0.0617, 0.7134], ["O", 0.0983, 0.7522, 0.5975], ["O", 0.2862, 0.1959, 0.9266], ["O", 0.9638, 0.3163, 0.5602], ["Be", 0.2352, 0.1127, 0.6018], ["O", 0.8938, 0.0046, 0.7651], ["O", 0.5844, 0.0243, 0.5646], ["Be", 0.6149, 0.9843, 0.8262], ["Be", 0.5373, 0.7919, 0.79], ["Be", 0.0167, 0.3422, 0.867], ["O", 0.8986, 0.2294, 0.7522], ["O", 0.1172, 0.986, 0.9504], ["O", 0.6691, 0.6612, 0.8928], ["O", 0.558, 0.8571, 0.5023], ["O", 0.5937, 0.4491, 0.9213], ["O", 0.4013, 0.5726, 0.6627], ["Be", 0.5177, 0.5804, 0.6403], ["Be", 0.1345, 0.0538, 0.5252], ["Be", 0.7033, 0.472, 0.7749], ["O", 0.0217, 0.5604, 0.7945], ["O", 0.5564, 0.0899, 0.8001], ["Be", 0.7147, 0.0208, 0.5734], ["Be", 0.5272, 0.1287, 0.7501], ["Hf", 0.5456, 0.38, 0.7038], ["O", 0.7572, 0.3191, 0.5238], ["Hf", 0.9509, 0.1502, 0.5685], ["Be", 0.2851, 0.0418, 0.845], ["O", 0.2554, 0.5866, 0.9466], ["O", 0.9482, 0.7611, 0.6627], ["Be", 0.871, 0.2994, 0.6443], ["O", 0.2273, 0.9559, 0.5321], ["O", 0.1493, 0.8728, 0.6655], ["O", 0.7747, 0.2113, 0.8217], ["O", 0.1779, 0.3488, 0.5385], ["Be", 0.4677, 0.8019, 0.6153], ["Be", 0.2124, 0.2228, 0.5442], ["O", 0.1844, 0.8983, 0.7457], ["O", 0.1533, 0.3556, 0.859], ["Be", 0.7969, 0.6388, 0.8937], ["O", 0.8319, 0.4782, 0.777], ["Hf", 0.8078, 0.1145, 0.8734], ["O", 0.0998, 0.5294, 0.5654], ["O", 0.4359, 0.3491, 0.6557], ["O", 0.0987, 0.7533, 0.9604], ["O", 0.6203, 0.5044, 0.6585], ["O", 0.2356, 0.3633, 0.7], ["O", 0.478, 0.1219, 0.6292], ["Be", 0.4837, 0.4756, 0.8986], ["Be", 0.6922, 0.7054, 0.6106], ["Be", 0.289, 0.4231, 0.7421], ["O", 0.6088, 0.3511, 0.5946], ["Be", 0.6539, 0.5686, 0.9283], ["O", 0.1264, 0.3785, 0.6223], ["Be", 0.0273, 0.423, 0.6492], ["O", 0.0389, 0.8564, 0.8892], ["Be", 0.8481, 0.4299, 0.9126], ["Be", 0.19, 0.8217, 0.7069], ["O", 0.8776, 0.1749, 0.6246], ["Be", 0.1515, 0.2993, 0.7453], ["O", 0.6847, 0.8128, 0.5772], ["Be", 0.0865, 0.3872, 0.5732], ["O", 0.7912, 0.1091, 0.6966], ["O", 0.3388, 0.4219, 0.485], ["Be", 0.2196, 0.391, 0.8196], ["O", 0.8284, 0.1088, 0.9387], ["Be", 0.893, 0.9539, 0.5315], ["Be", 0.8523, 0.5235, 0.6168], ["O", 0.2066, 0.5937, 0.6362], ["Hf", 0.2851, 0.4439, 0.6436], ["O", 0.435, 0.288, 0.8246], ["O", 0.9389, 0.3202, 0.974], ["Be", 0.0445, 0.8684, 0.9381], ["O", 0.0478, 0.3876, 0.75], ["O", 0.2823, 0.508, 0.8292], ["O", 0.2451, 0.3252, 0.7792], ["O", 0.5774, 0.6734, 0.8101], ["Be", 0.1609, 0.6704, 0.9325], ["Be", 0.8214, 0.7699, 0.6795], ["O", 0.5385, 0.2402, 0.539], ["O", 0.8152, 0.0605, 0.5481], ["Be", 0.3029, 0.6748, 0.6585], ["Hf", 0.2626, 0.499, 0.5352], ["Be", 0.5012, 0.9351, 0.5391], ["Be", 0.2739, 0.9106, 0.6523], ["O", 0.7226, 0.6722, 0.5151], ["O", 0.2233, 0.5399, 0.7505], ["O", 0.922, 0.8666, 0.97]]}, "structure_after_r2scan": {"lattice_angstrom": [[11.782, 0.0, 0.0], [0.0, 11.782, 0.0], [0.0, 0.0, 31.953]], "sites_fractional": [["Ga", 0.9654, 0.9912, 0.4559], ["In", 0.2651, 0.2626, 0.4565], ["Ga", 0.0007, 0.4964, 0.4536], ["In", 0.2101, 0.7177, 0.4684], ["Ga", 0.527, 0.9791, 0.4605], ["In", 0.7135, 0.229, 0.4656], ["Ga", 0.4614, 0.5005, 0.4635], ["In", 0.7678, 0.7621, 0.4629], ["As", 0.1097, 0.3625, 0.4123], ["As", 0.3964, 0.1221, 0.4154], ["As", 0.1096, 0.8722, 0.4194], ["As", 0.3703, 0.637, 0.4157], ["As", 0.5993, 0.3782, 0.4204], ["As", 0.8708, 0.1374, 0.415], ["As", 0.6231, 0.8593, 0.41], ["As", 0.8847, 0.628, 0.4132], ["Ga", 0.9944, 0.2453, 0.3668], ["In", 0.2509, 0.0011, 0.372], ["Ga", 0.001, 0.7506, 0.3685], ["In", 0.2471, 0.4986, 0.3695], ["Ga", 0.4982, 0.2501, 0.369], ["In", 0.7488, 0.0004, 0.3682], ["Ga", 0.495, 0.7464, 0.3675], ["In", 0.7435, 0.4965, 0.3717], ["As", 0.1151, 0.125, 0.3226], ["As", 0.385, 0.375, 0.3226], ["As", 0.1151, 0.625, 0.3226], ["As", 0.385, 0.875, 0.3226], ["As", 0.6151, 0.125, 0.3226], ["As", 0.885, 0.375, 0.3226], ["As", 0.6151, 0.625, 0.3226], ["As", 0.885, 0.875, 0.3226], ["Ga", 0.0, 0.0, 0.2765], ["In", 0.25, 0.25, 0.2765], ["Ga", 0.0, 0.5, 0.2765], ["In", 0.25, 0.75, 0.2765], ["Ga", 0.5, 0.0, 0.2765], ["In", 0.75, 0.25, 0.2765], ["Ga", 0.5, 0.5, 0.2765], ["In", 0.75, 0.75, 0.2765], ["As", 0.1151, 0.375, 0.2304], ["As", 0.385, 0.125, 0.2304], ["As", 0.1151, 0.875, 0.2304], ["As", 0.385, 0.625, 0.2304], ["As", 0.6151, 0.375, 0.2304], ["As", 0.885, 0.125, 0.2304], ["As", 0.6151, 0.875, 0.2304], ["As", 0.885, 0.625, 0.2304], ["Ga", 0.0, 0.25, 0.1844], ["In", 0.25, 0.0, 0.1844], ["Ga", 0.0, 0.75, 0.1844], ["In", 0.25, 0.5, 0.1844], ["Ga", 0.5, 0.25, 0.1844], ["In", 0.75, 0.0, 0.1844], ["Ga", 0.5, 0.75, 0.1844], ["In", 0.75, 0.5, 0.1844], ["As", 0.1151, 0.125, 0.1383], ["As", 0.385, 0.375, 0.1383], ["As", 0.1151, 0.625, 0.1383], ["As", 0.385, 0.875, 0.1383], ["As", 0.6151, 0.125, 0.1383], ["As", 0.885, 0.375, 0.1383], ["As", 0.6151, 0.625, 0.1383], ["As", 0.885, 0.875, 0.1383], ["Ga", 0.0009, 0.9983, 0.0959], ["In", 0.2601, 0.2421, 0.0911], ["Ga", 0.999, 0.5025, 0.0948], ["In", 0.258, 0.7446, 0.093], ["Ga", 0.5049, 0.9946, 0.0893], ["In", 0.7487, 0.2486, 0.0904], ["Ga", 0.5076, 0.4933, 0.0915], ["In", 0.7522, 0.7507, 0.0899], ["As", 0.1246, 0.3892, 0.0534], ["As", 0.3896, 0.1118, 0.0413], ["As", 0.1144, 0.8725, 0.0528], ["As", 0.3943, 0.6209, 0.0458], ["As", 0.6175, 0.3707, 0.0402], ["As", 0.8922, 0.1174, 0.0484], ["As", 0.6373, 0.8852, 0.0361], ["As", 0.8917, 0.6205, 0.0443], ["Ga", 0.0204, 0.2506, 0.0138], ["In", 0.2084, 0.0191, 0.0044], ["Ga", 0.9997, 0.7614, 0.004], ["In", 0.2623, 0.4888, 0.0009], ["Ga", 0.4761, 0.2639, 0.9951], ["In", 0.8143, 0.9874, 0.9874], ["Ga", 0.5512, 0.7119, 0.0088], ["In", 0.7561, 0.5046, 0.9961], ["Hf", 0.4473, 0.2629, 0.5944], ["Hf", 0.2516, 0.8251, 0.5721], ["O", 0.1427, 0.181, 0.9848], ["Be", 0.9495, 0.9718, 0.8036], ["Be", 0.5446, 0.1069, 0.5237], ["Be", 0.5775, 0.644, 0.8556], ["Be", 0.239, 0.2735, 0.9616], ["O", 0.8027, 0.617, 0.6966], ["O", 0.935, 0.0288, 0.8477], ["Be", 0.3117, 0.0629, 0.5244], ["Hf", 0.614, 0.8889, 0.6972], ["O", 0.1107, 0.5747, 0.485], ["O", 0.9257, 0.4709, 0.504], ["O", 0.3883, 0.1598, 0.7466], ["Be", 0.6717, 0.376, 0.6321], ["Be", 0.2939, 0.6325, 0.7349], ["O", 0.5359, 0.893, 0.6343], ["O", 0.8017, 0.3935, 0.6234], ["O", 0.9689, 0.4218, 0.8994], ["Be", 0.872, 0.3698, 0.5277], ["Hf", 0.4608, 0.5231, 0.8031], ["Hf", 0.1289, 0.1198, 0.9159], ["Be", 0.6898, 0.5488, 0.6936], ["O", 0.7251, 0.9932, 0.6216], ["Be", 0.0475, 0.7998, 0.6405], ["Hf", 0.2199, 0.469, 0.8931], ["O", 0.1684, 0.712, 0.8038], ["O", 0.8857, 0.6548, 0.8629], ["Be", 0.9502, 0.4288, 0.7937], ["Be", 0.2076, 0.2275, 0.6834], ["O", 0.6228, 0.0885, 0.4829], ["O", 0.4321, 0.0254, 0.5098], ["O", 0.3076, 0.994, 0.7983], ["O", 0.2711, 0.9786, 0.6097], ["O", 0.7768, 0.8535, 0.7127], ["Be", 0.9502, 0.3091, 0.7226], ["O", 0.9921, 0.2156, 0.9042], ["Be", 0.1463, 0.8315, 0.7858], ["Be", 0.8562, 0.0994, 0.7351], ["Be", 0.0215, 0.3487, 0.9349], ["O", 0.7743, 0.3041, 0.9149], ["O", 0.3307, 0.7797, 0.6299], ["Be", 0.2433, 0.6034, 0.7962], ["O", 0.6541, 0.2776, 0.6703], ["O", 0.2578, 0.6853, 0.532], ["Be", 0.7974, 0.078, 0.648], ["Be", 0.0522, 0.9498, 0.8573], ["Be", 0.984, 0.7774, 0.5652], ["O", 0.132, 0.6232, 0.886], ["Be", 0.4359, 0.9962, 0.8162], ["Be", 0.8082, 0.6506, 0.5476], ["O", 0.9357, 0.6768, 0.5388], ["O", 0.3171, 0.1647, 0.5647], ["O", 0.9514, 0.3303, 0.6756], ["Hf", 0.5609, 0.7115, 0.5376], ["O", 0.9467, 0.3246, 0.823], ["Be", 0.874, 0.2446, 0.7972], ["O", 0.6938, 0.9894, 0.8572], ["Be", 0.8675, 0.2286, 0.938], ["Be", 0.6629, 0.1646, 0.701], ["Be", 0.5328, 0.0125, 0.6111], ["O", 0.258, 0.7106, 0.7014], ["O", 0.052, 0.8893, 0.8126], ["O", 0.2543, 0.1701, 0.6445], ["O", 0.5423, 0.8055, 0.7394], ["Hf", 0.03, 0.7154, 0.8468], ["O", 0.8624, 0.8981, 0.4835], ["O", 0.4738, 0.5613, 0.8648], ["Be", 0.0109, 0.57, 0.5262], ["O", 0.3678, 0.6415, 0.7746], ["O", 0.4133, 0.3999, 0.7506], ["Hf", 0.8877, 0.6177, 0.7556], ["O", 0.6098, 0.4186, 0.8063], ["O", 0.5975, 0.2318, 0.8739], ["O", 0.8872, 0.77, 0.7777], ["O", 0.1532, 0.3672, 0.9422], ["Be", 0.6395, 0.3054, 0.5496], ["O", 0.0022, 0.0539, 0.508], ["Be", 0.0817, 0.5122, 0.747], ["O", 0.3433, 0.4174, 0.5819], ["Be", 0.3507, 0.0733, 0.6488], ["Be", 0.8509, 0.8724, 0.7507], ["O", 0.154, 0.1659, 0.7235], ["O", 0.431, 0.8307, 0.564], ["O", 0.1153, 0.1249, 0.5707], ["O", 0.4752, 0.5762, 0.5135], ["Hf", 0.602, 0.2467, 0.8109], ["O", 0.2152, 0.1402, 0.5], ["O", 0.6344, 0.4943, 0.7325], ["O", 0.013, 0.5891, 0.7148], ["Hf", 0.4262, 0.2168, 0.8875], ["Be", 0.0903, 0.6005, 0.6052], ["O", 0.7008, 0.7684, 0.6502], ["O", 0.3927, 0.0625, 0.8624], ["O", 0.6241, 0.6172, 0.9747], ["O", 0.5978, 0.2395, 0.744], ["O", 0.512, 0.8821, 0.8179], ["O", 0.5298, 0.2301, 0.9435], ["Hf", 0.2628, 0.0374, 0.7387], ["O", 0.7911, 0.5304, 0.9308], ["Be", 0.6724, 0.8668, 0.6174], ["Be", 0.6343, 0.3083, 0.9158], ["O", 0.5355, 0.6665, 0.6053], ["O", 0.9706, 0.5382, 0.6334], ["O", 0.9522, 0.8994, 0.5652], ["Be", 0.9492, 0.6213, 0.673], ["O", 0.1595, 0.0358, 0.8637], ["O", 0.3305, 0.9825, 0.6855], ["O", 0.3729, 0.387, 0.8975], ["Be", 0.3692, 0.2683, 0.7765], ["O", 0.7722, 0.6034, 0.5916], ["O", 0.3356, 0.3313, 0.989], ["O", 0.5783, 0.0512, 0.7105], ["O", 0.0888, 0.7448, 0.5954], ["O", 0.2827, 0.1856, 0.9252], ["O", 0.9587, 0.3093, 0.5576], ["Be", 0.227, 0.1053, 0.6005], ["O", 0.8859, 0.9945, 0.763], ["O", 0.5788, 0.0154, 0.5635], ["Be", 0.6053, 0.9715, 0.8241], ["Be", 0.5298, 0.7787, 0.7872], ["Be", 0.0105, 0.3308, 0.8651], ["O", 0.8922, 0.2187, 0.7505], ["O", 0.1175, 0.9771, 0.9488], ["O", 0.6638, 0.6501, 0.8902], ["O", 0.5504, 0.8488, 0.5003], ["O", 0.5888, 0.4394, 0.9196], ["O", 0.3929, 0.5648, 0.6608], ["Be", 0.5094, 0.5718, 0.6387], ["Be", 0.1276, 0.0473, 0.524], ["Be", 0.6945, 0.4613, 0.7735], ["O", 0.0138, 0.549, 0.7932], ["O", 0.5479, 0.0766, 0.7974], ["Be", 0.7108, 0.014, 0.573], ["Be", 0.5187, 0.117, 0.7477], ["Hf", 0.5374, 0.3701, 0.702], ["O", 0.751, 0.3138, 0.5225], ["Hf", 0.944, 0.1436, 0.5673], ["Be", 0.2765, 0.0301, 0.8432], ["O", 0.2531, 0.574, 0.9455], ["O", 0.9395, 0.7511, 0.6608], ["Be", 0.8611, 0.2902, 0.6438], ["O", 0.2205, 0.9488, 0.5301], ["O", 0.1408, 0.8637, 0.6633], ["O", 0.7674, 0.1981, 0.8195], ["O", 0.1733, 0.3428, 0.5358], ["Be", 0.4595, 0.7922, 0.6131], ["Be", 0.2055, 0.2165, 0.5426], ["O", 0.1726, 0.8874, 0.7439], ["O", 0.1473, 0.3442, 0.8571], ["Be", 0.7919, 0.6297, 0.8918], ["O", 0.8228, 0.4663, 0.7756], ["Hf", 0.7981, 0.1023, 0.8718], ["O", 0.0932, 0.5231, 0.5627], ["O", 0.4284, 0.3409, 0.6535], ["O", 0.098, 0.7438, 0.9595], ["O", 0.6123, 0.4974, 0.6571], ["O", 0.2296, 0.355, 0.6973], ["O", 0.4663, 0.1139, 0.6271], ["Be", 0.4789, 0.4648, 0.8968], ["Be", 0.6834, 0.6938, 0.6087], ["Be", 0.279, 0.4106, 0.7402], ["O", 0.6007, 0.3473, 0.5925], ["Be", 0.6492, 0.5585, 0.9262], ["O", 0.1182, 0.3718, 0.6197], ["Be", 0.0186, 0.4144, 0.6471], ["O", 0.037, 0.847, 0.8886], ["Be", 0.843, 0.4196, 0.9113], ["Be", 0.1791, 0.8114, 0.705], ["O", 0.871, 0.1668, 0.6232], ["Be", 0.1381, 0.2834, 0.7477], ["O", 0.6786, 0.801, 0.575], ["Be", 0.0806, 0.3813, 0.5705], ["O", 0.7838, 0.1018, 0.6948], ["O", 0.3328, 0.4173, 0.4823], ["Be", 0.2155, 0.3796, 0.8185], ["O", 0.821, 0.0984, 0.9371], ["Be", 0.8888, 0.9515, 0.5288], ["Be", 0.8436, 0.5145, 0.6153], ["O", 0.1993, 0.5863, 0.6332], ["Hf", 0.2766, 0.4359, 0.6419], ["O", 0.4272, 0.2743, 0.8224], ["O", 0.9331, 0.3104, 0.9716], ["Be", 0.0451, 0.8597, 0.9372], ["O", 0.0403, 0.3758, 0.7488], ["O", 0.2769, 0.4969, 0.8273], ["O", 0.2371, 0.3135, 0.7778], ["O", 0.5717, 0.6606, 0.8073], ["Be", 0.1589, 0.6583, 0.9322], ["Be", 0.8119, 0.76, 0.6776], ["O", 0.5337, 0.2318, 0.5373], ["O", 0.8077, 0.056, 0.5456], ["Be", 0.2942, 0.6665, 0.6564], ["Hf", 0.2594, 0.4938, 0.5336], ["Be", 0.4945, 0.926, 0.5369], ["Be", 0.2657, 0.9018, 0.6506], ["O", 0.7136, 0.6618, 0.5122], ["O", 0.2149, 0.5284, 0.7489], ["O", 0.9228, 0.8609, 0.9691]]}, "definitions": "The barrier for holes is the channel's valence edge less the insulator's, and that for electrons is the insulator's conduction edge less the channel's. By our own rule, the glass's valence edge passes over one filled level for every 20 anions, which in oxides usually puts it 0.2 to 0.7 eV under the highest, and with nitrogen can put it further. Its conduction edge passes over up to as many empty levels that are spread over fewer than ten atoms.", "run_times": ["r²SCAN and HSE06 on the channel's crystal in our DFT code (8 atoms): 279 s on 16 vCPUs (AMD EPYC).", "melt, quench and vibrations of the glass with PET-MAD, 6 runs (132 atoms): 2,787 to 2,950 s each on 4 vCPUs (AMD EPYC).", "r²SCAN relaxation of the glass in our DFT code, 6 runs (132 atoms): 144 to 952 s each on 16 vCPUs (AMD EPYC, Intel Xeon).", "levels of the glass in our DFT code, once with HSE06 and twice with dielectric-dependent PBE0, 6 runs (132 atoms): 293 to 838 s each on 16 vCPUs (AMD EPYC, Intel Xeon).", "melt and quench of the insulator on the channel with PET-MAD, 10 runs (287 atoms): 666 to 1,872 s each on 16 vCPUs (AMD EPYC, Intel Xeon).", "r²SCAN relaxation of the stack in our DFT code, 10 runs (287 atoms): 235 to 512 s each on 16 vCPUs (AMD EPYC, Intel Xeon)."]}